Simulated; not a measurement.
{"series": "Ions by the loss of X from Co(iPr-amd)X, in the gas", "what_changes": "the ligand X", "about": "These values are gathered from the members' own records, and the series may have further members that aren't given here. A pair of members is compared in the methods that have both. The methods disagree on it if two put it in opposite orders, each by more than any stated margin, and it's otherwise too close to tell if one is within that margin. Signs are counted likewise. A percentage is null where the mean size is within the margin. Agreement between methods doesn't show that they're right.", "quantities": [{"quantity": "the threshold at 0 K of dissociative attachment, with the electron on what is lost, in eV", "methods_and_checks": ["A threshold is the least energy that an electron has to bring for the parts at rest, with no barrier or resonance calculated, and a negative one means that the step gives out energy. Single points in PySCF, in a triple-zeta basis with diffuse functions (quadruple zeta for CCSD(T)), on ωB97X-D3(BJ) structures, with a shared spin–orbit shift and, unless the value is vertical, zero-point energy. A member may never have been made. Each ion has the lowest form that any start reached. Other isomers weren't searched for, and may lie lower. Thresholds of attachment aren't checked against measurements."], "members": [{"member": "e⁻ + CoH(iPr-amd) → Co(iPr-amd) + H⁻ (X = H)", "note": "In the reference determinant of B2GP-PLYP-D3(BJ), Co(iPr-amd) is a mixture of spins (⟨S²⟩ is 2.98, against 2.00 for a pure triplet), which makes B2GP-PLYP-D3(BJ) less sure. In B2GP-PLYP-D3(BJ), Co(iPr-amd) slid away from the electronic state that it started in.", "ωB97M-V": 2.33, "PBE0-D3(BJ)": 2.48, "r²SCAN-D4": 2.35, "B2GP-PLYP-D3(BJ)": 2.91}, {"member": "e⁻ + CoF(iPr-amd) → Co(iPr-amd) + F⁻ (X = F)", "note": "In the reference determinant of B2GP-PLYP-D3(BJ), Co(iPr-amd) is a mixture of spins (⟨S²⟩ is 2.98, against 2.00 for a pure triplet), which makes B2GP-PLYP-D3(BJ) less sure. In B2GP-PLYP-D3(BJ), Co(iPr-amd) slid away from the electronic state that it started in.", "ωB97M-V": 2.29, "PBE0-D3(BJ)": 2.36, "r²SCAN-D4": 2.37, "B2GP-PLYP-D3(BJ)": 2.66}, {"member": "e⁻ + Co(NH2)(iPr-amd) → Co(iPr-amd) + NH2⁻ (X = NH2, amido)", "note": "In the reference determinant of B2GP-PLYP-D3(BJ), Co(iPr-amd) is a mixture of spins (⟨S²⟩ is 2.98, against 2.00 for a pure triplet), which makes B2GP-PLYP-D3(BJ) less sure. In B2GP-PLYP-D3(BJ), Co(iPr-amd) slid away from the electronic state that it started in.", "ωB97M-V": 2.98, "PBE0-D3(BJ)": 3.11, "r²SCAN-D4": 3.08, "B2GP-PLYP-D3(BJ)": 3.37}, {"member": "e⁻ + Co(iPr-amd)2 → Co(iPr-amd) + iPr-amd⁻ (X = iPr-amd, N,N'-diisopropylacetamidinato)", "note": "In the reference determinant of B2GP-PLYP-D3(BJ), Co(iPr-amd) is a mixture of spins (⟨S²⟩ is 2.98, against 2.00 for a pure triplet), which makes B2GP-PLYP-D3(BJ) less sure. In B2GP-PLYP-D3(BJ), Co(iPr-amd) slid away from the electronic state that it started in.", "ωB97M-V": 2.36, "PBE0-D3(BJ)": 2.45, "r²SCAN-D4": 2.32, "B2GP-PLYP-D3(BJ)": 2.81}], "agreement": {"margin": 0.05, "all methods": {"on_each_member's_sign": {"agree": 4, "disagree": 0}, "on_each_pair's_order": {"agree": 3, "disagree": 0, "too_close_to_tell": 3}}, "PBE0-D3(BJ) against ωB97M-V": {"on_each_member's_sign": {"agree": 4, "disagree": 0}, "on_each_pair's_order": {"agree": 4, "disagree": 0, "too_close_to_tell": 2}, "mean_difference": 0.11, "mean_absolute_difference_as_percent_of_the_mean_size": 4.4, "mean_absolute_difference_in_changes_between_members_as_percent_of_their_mean_size": 13.3}, "r²SCAN-D4 against ωB97M-V": {"on_each_member's_sign": {"agree": 4, "disagree": 0}, "on_each_pair's_order": {"agree": 3, "disagree": 0, "too_close_to_tell": 3}, "mean_difference": 0.04, "mean_absolute_difference_as_percent_of_the_mean_size": 2.4, "mean_absolute_difference_in_changes_between_members_as_percent_of_their_mean_size": 22.9}, "B2GP-PLYP-D3(BJ) against ωB97M-V": {"on_each_member's_sign": {"agree": 4, "disagree": 0}, "on_each_pair's_order": {"agree": 4, "disagree": 0, "too_close_to_tell": 2}, "mean_difference": 0.448, "mean_absolute_difference_as_percent_of_the_mean_size": 18.0, "mean_absolute_difference_in_changes_between_members_as_percent_of_their_mean_size": 32.9}}}, {"quantity": "the threshold at 0 K of dissociative ionisation, in eV", "methods_and_checks": ["A threshold is the least energy that an electron has to bring for the parts at rest, with no barrier or resonance calculated, and a negative one means that the step gives out energy. Single points in PySCF, in a triple-zeta basis with diffuse functions (quadruple zeta for CCSD(T)), on ωB97X-D3(BJ) structures, with a shared spin–orbit shift and, unless the value is vertical, zero-point energy. A member may never have been made. Each ion has the lowest form that any start reached. Other isomers weren't searched for, and may lie lower. The check that follows covers only the members that are marked as within it. On 16 measured thresholds of dissociative ionisation (of halomethanes, three hydrides and three carbonyls), ωB97M-V is off by a mean of 0.25 eV (2.1%), which passes the limit of 3% that was set beforehand, as do its trends."], "members": [{"member": "e⁻ + CoH(iPr-amd) → Co(iPr-amd)⁺ + H + 2 e⁻ (X = H)", "ωB97M-V": 8.95, "PBE0-D3(BJ)": 8.77, "r²SCAN-D4": 8.76, "B2GP-PLYP-D3(BJ)": 8.87}, {"member": "e⁻ + CoF(iPr-amd) → Co(iPr-amd)⁺ + F + 2 e⁻ (X = F)", "ωB97M-V": 11.48, "PBE0-D3(BJ)": 11.28, "r²SCAN-D4": 11.39, "B2GP-PLYP-D3(BJ)": 11.46}, {"member": "e⁻ + Co(NH2)(iPr-amd) → Co(iPr-amd)⁺ + NH2 + 2 e⁻ (X = NH2, amido)", "ωB97M-V": 9.5, "PBE0-D3(BJ)": 9.35, "r²SCAN-D4": 9.35, "B2GP-PLYP-D3(BJ)": 9.46}, {"member": "e⁻ + Co(iPr-amd)2 → Co(iPr-amd)⁺ + iPr-amd + 2 e⁻ (X = iPr-amd, N,N'-diisopropylacetamidinato)", "ωB97M-V": 10.11, "PBE0-D3(BJ)": 9.93, "r²SCAN-D4": 9.84, "B2GP-PLYP-D3(BJ)": 10.25}], "agreement": {"margin": 0.05, "all methods": {"on_each_member's_sign": {"agree": 4, "disagree": 0}, "on_each_pair's_order": {"agree": 6, "disagree": 0}}, "PBE0-D3(BJ) against ωB97M-V": {"on_each_member's_sign": {"agree": 4, "disagree": 0}, "on_each_pair's_order": {"agree": 6, "disagree": 0}, "mean_difference": -0.178, "mean_absolute_difference_as_percent_of_the_mean_size": 1.8, "mean_absolute_difference_in_changes_between_members_as_percent_of_their_mean_size": 1.8}, "r²SCAN-D4 against ωB97M-V": {"on_each_member's_sign": {"agree": 4, "disagree": 0}, "on_each_pair's_order": {"agree": 6, "disagree": 0}, "mean_difference": -0.175, "mean_absolute_difference_as_percent_of_the_mean_size": 1.7, "mean_absolute_difference_in_changes_between_members_as_percent_of_their_mean_size": 7.1}, "B2GP-PLYP-D3(BJ) against ωB97M-V": {"on_each_member's_sign": {"agree": 4, "disagree": 0}, "on_each_pair's_order": {"agree": 6, "disagree": 0}, "mean_difference": 0.0, "mean_absolute_difference_as_percent_of_the_mean_size": 0.7, "mean_absolute_difference_in_changes_between_members_as_percent_of_their_mean_size": 8.3}}}, {"quantity": "the threshold at 0 K of dissociative attachment, with the electron on what remains, in eV", "methods_and_checks": ["A threshold is the least energy that an electron has to bring for the parts at rest, with no barrier or resonance calculated, and a negative one means that the step gives out energy. Single points in PySCF, in a triple-zeta basis with diffuse functions (quadruple zeta for CCSD(T)), on ωB97X-D3(BJ) structures, with a shared spin–orbit shift and, unless the value is vertical, zero-point energy. A member may never have been made. Each ion has the lowest form that any start reached. Other isomers weren't searched for, and may lie lower. Thresholds of attachment aren't checked against measurements."], "members": [{"member": "e⁻ + CoH(iPr-amd) → Co(iPr-amd)⁻ + H (X = H)", "note": "The methods disagree on the spin of Co(iPr-amd)⁻: the doublet is lower in B2GP-PLYP-D3(BJ), by up to 0.10 eV. The relaxed Co(iPr-amd)⁻ is taken as the quartet in every method.", "ωB97M-V": 2.69, "PBE0-D3(BJ)": 2.57, "r²SCAN-D4": 2.4, "B2GP-PLYP-D3(BJ)": 2.78}, {"member": "e⁻ + CoF(iPr-amd) → Co(iPr-amd)⁻ + F (X = F)", "note": "The methods disagree on the spin of Co(iPr-amd)⁻: the doublet is lower in B2GP-PLYP-D3(BJ), by up to 0.10 eV. The relaxed Co(iPr-amd)⁻ is taken as the quartet in every method.", "ωB97M-V": 5.22, "PBE0-D3(BJ)": 5.08, "r²SCAN-D4": 5.02, "B2GP-PLYP-D3(BJ)": 5.38}, {"member": "e⁻ + Co(NH2)(iPr-amd) → Co(iPr-amd)⁻ + NH2 (X = NH2, amido)", "note": "The methods disagree on the spin of Co(iPr-amd)⁻: the doublet is lower in B2GP-PLYP-D3(BJ), by up to 0.10 eV. The relaxed Co(iPr-amd)⁻ is taken as the quartet in every method.", "ωB97M-V": 3.24, "PBE0-D3(BJ)": 3.15, "r²SCAN-D4": 2.98, "B2GP-PLYP-D3(BJ)": 3.38}, {"member": "e⁻ + Co(iPr-amd)2 → Co(iPr-amd)⁻ + iPr-amd (X = iPr-amd, N,N'-diisopropylacetamidinato)", "note": "The methods disagree on the spin of Co(iPr-amd)⁻: the doublet is lower in B2GP-PLYP-D3(BJ), by up to 0.10 eV. The relaxed Co(iPr-amd)⁻ is taken as the quartet in every method.", "ωB97M-V": 3.85, "PBE0-D3(BJ)": 3.73, "r²SCAN-D4": 3.48, "B2GP-PLYP-D3(BJ)": 4.16}], "agreement": {"margin": 0.05, "all methods": {"on_each_member's_sign": {"agree": 4, "disagree": 0}, "on_each_pair's_order": {"agree": 6, "disagree": 0}}, "PBE0-D3(BJ) against ωB97M-V": {"on_each_member's_sign": {"agree": 4, "disagree": 0}, "on_each_pair's_order": {"agree": 6, "disagree": 0}, "mean_difference": -0.118, "mean_absolute_difference_as_percent_of_the_mean_size": 3.1, "mean_absolute_difference_in_changes_between_members_as_percent_of_their_mean_size": 1.8}, "r²SCAN-D4 against ωB97M-V": {"on_each_member's_sign": {"agree": 4, "disagree": 0}, "on_each_pair's_order": {"agree": 6, "disagree": 0}, "mean_difference": -0.28, "mean_absolute_difference_as_percent_of_the_mean_size": 7.5, "mean_absolute_difference_in_changes_between_members_as_percent_of_their_mean_size": 6.6}, "B2GP-PLYP-D3(BJ) against ωB97M-V": {"on_each_member's_sign": {"agree": 4, "disagree": 0}, "on_each_pair's_order": {"agree": 6, "disagree": 0}, "mean_difference": 0.175, "mean_absolute_difference_as_percent_of_the_mean_size": 4.7, "mean_absolute_difference_in_changes_between_members_as_percent_of_their_mean_size": 8.3}}}]}